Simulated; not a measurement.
{"film": "amorphous InGaZnO₄ of low density (4.75 g/cm³)", "defect": "an oxygen vacancy", "method": "Plane-wave PAW DFT in VASP 6.6.1, with the potentials In_d, Ga_d_GW, Zn, O and H, at 450 eV, in a periodic amorphous cell of about 72 metal atoms, made self-consistent at the one k-point (¼, ¼, ¼). Each run begins with a rough one in PBEsol, which in a charged cell gives a BRMIX warning, as it starts from neutral atoms. Every run is a single point at a structure that r²SCAN relaxed in our DFT code, in a cell that a learned potential had quenched. A defect's structure is a minimum from a search about one site. It needn't be the lowest there, nor its charge the stable one. The cell has one defect for about 100 O, and a uniform background cancels any charge. Its O are matched to the perfect film's by the least movement, which also names any vacant site, and a distance from the defect is from the nearest of that site and its H. The O K edge is the absorption of X-rays by one O's 1s electron, in the dipole approximation, as the mean of three polarisations. The cell is made self-consistent, without spin, with a whole 1s electron or half of one taken from that O and from the cell, in the meta-GGA r²SCAN or LAK. With that density held, the empty levels are found at four special k-points. A line's energy is its level, plus the cost in total energy of the whole hole in the same functional, plus one constant for each method, which puts crystalline ZnO's highest peak at 537.6 eV, the median of seven published spectra, which span 1.1 eV. Lines are Gaussians, 1 eV wide at half height, and there are no vibrations or excitations of a second electron. Everything is for 528 to 548 eV. The edge is where the cross-section first reaches 0.25 Mb, the mean energy is weighted by it, and a peak is a maximum that stands out by 3% of the highest. An initial-state shift is the depth of r²SCAN's 1s level with no hole, less the mean in the perfect cell. For that, the levels of the half of the atoms that lie furthest from the defect are aligned with the perfect cell's. The O is the hydroxyl's, or at a vacancy the one within 4 Å whose level the vacancy changes most, up or down. It's compared with the O at the same site of the perfect film. A film's spectrum would be the mean over all its O. In, Ga and Zn count as bonded to O within 2.65, 2.35 and 2.5 Å, and to H within 2.45, 2.2 and 2.25, and H to O within 1.3.", "film's_making": "The film is modelled by 8 cubic, periodic and stoichiometric cells of 168 atoms, with no surface and no hydrogen of their own. A learned potential cooled each from a melt, at 10 K/ps from 1,900 to 700 K, in a swollen box that it then released, which left it less dense, with wider voids. r²SCAN relaxed the cells to zero pressure, though a cube keeps a shear stress of about 1 GPa, and aged them: it put a vacancy (neutral, and +2) or a proton at each O, or a hydride beside each metal atom, relaxed, undid that and relaxed again, and kept any form that was over 0.04 eV lower with no O–O or metal–metal bond. A wider search can still find lower ones. A sputtered or ALD film isn't made so, and its structure may differ.", "known_errors": "At three sites in r²SCAN with a whole hole, a 3×3×3 mesh in place of the four k-points changed the cross-section by 1% on average, and moved the edge and peaks by at most 0.1 eV, though a faint peak can come or go. No larger cell was tried, and no second code has repeated a spectrum.", "lab_check": "Six measured peaks of crystalline β-Ga₂O₃, In₂O₃ and Mg(OH)₂ were compared with our nearest ones. On the scale that we had fixed beforehand, from the highest peaks of ZnO and MgO, r²SCAN's with a whole hole were 1.0 eV off on average, or 30% of the peaks' spacing, which misses our bar of 15%. That matched different peaks of MgO, so after seeing the spectra we set the scale here on ZnO alone. On it the miss is 0.5 eV (15%) with a whole hole in either functional, which is no fresh test. Half a hole does as well on the oxides, but gives no separate first peak in the hydroxide. The heights weren't checked, and we found no measured spectrum of a film like these or of a defect.", "series": "O K edges: oxygen vacancies in amorphous InGaZnO₄ of low density (4.75 g/cm³)", "cell": {"name": "cell 5, site 116", "atoms_with_no_defect": "In24 Ga24 Zn24 O96", "side_Å": 13.77, "film's_density_g/cm³": 4.75}, "charge": "0", "metals_about_the_vacant_site_in_the_perfect_film": "In3", "atoms_within_4_Å_of_the_defect_or_described_below,_by_their_numbers_in_this_cell,_xyz_in_Å": "the vacant site: 0.00 0.00 0.00; In 16: -0.39 -0.63 1.48; In 4: -0.40 1.83 -0.18; In 15: 1.05 -0.69 -1.57; O 127: 0.50 1.27 -2.04; O 111: -2.36 -1.34 0.48; O 107: 2.89 0.43 -0.90; O 126: -0.12 2.50 1.80; O 104: -0.53 -2.23 -2.10; Zn 71: -3.10 0.40 -0.22; O 125: -0.05 -2.73 1.52; O 115: -2.39 2.20 -0.66; O 105: 2.00 -2.54 -0.87; O 152: -1.98 0.04 2.76; Zn 56: 0.32 -3.36 -0.46; Zn 60: -2.41 -2.04 -1.36; O 98: 0.47 -0.50 3.55; O 92: 0.88 3.52 -0.43; In 3: 2.24 2.41 -1.65; O 150: -3.16 -0.40 -2.01; O 153: 3.54 -0.84 1.51", "O": "atom 127", "is": "the most changed O within 4 Å", "neighbours_(and_how_many_O_each_metal_has)": "In at 2.09 Å (5 O), In at 2.12 Å (5 O), In at 2.15 Å (4 O)", "from_the_defect_Å": 2.46, "in_the_perfect_film": "In at 2.08 Å (5 O), In at 2.16 Å (6 O), In at 2.17 Å (5 O)", "moved_from_there_Å": 0.28, "initial-state_shift_in_r²SCAN_eV": -0.17, "of_which_the_change_from_the_perfect_film_eV": 0.42, "absorption_in_the_perfect_film": {"cross-section_in_Mb_at_every_0.5_eV_from_528_eV": {"r²SCAN, whole hole": "0.00 0.00 0.00 0.02 0.09 0.23 0.45 0.78 0.96 0.82 0.69 0.67 0.63 0.55 0.48 0.44 0.49 0.52 0.49 0.49 0.56 0.64 0.68 0.67 0.63 0.61 0.58 0.53 0.48 0.42 0.37 0.32 0.29 0.29 0.31 0.32 0.35 0.40 0.44 0.45 0.43", "r²SCAN, half a hole": "0.00 0.00 0.01 0.04 0.11 0.24 0.44 0.76 0.98 0.93 0.87 0.87 0.80 0.70 0.58 0.53 0.55 0.57 0.57 0.60 0.66 0.73 0.77 0.78 0.77 0.76 0.76 0.70 0.60 0.52 0.45 0.39 0.35 0.35 0.36 0.37 0.41 0.46 0.49 0.49 0.46", "LAK, whole hole": "0.00 0.00 0.00 0.03 0.13 0.27 0.53 0.81 0.86 0.72 0.65 0.65 0.61 0.58 0.54 0.49 0.48 0.45 0.42 0.45 0.53 0.61 0.65 0.63 0.60 0.60 0.58 0.51 0.45 0.40 0.36 0.32 0.29 0.30 0.32 0.34 0.38 0.42 0.44 0.43 0.40"}, "peaks_in_eV_(and_Mb)": {"r²SCAN, whole hole": "532.0 (0.96), 536.4 (0.52), 539.2 (0.68)", "r²SCAN, half a hole": "532.1 (0.99), 539.3 (0.78)", "LAK, whole hole": "531.8 (0.88), 539.0 (0.65), 547.1 (0.44)"}, "edge_eV": {"r²SCAN, whole hole": 530.55, "r²SCAN, half a hole": 530.54, "LAK, whole hole": 530.44}, "mean_energy_eV": {"r²SCAN, whole hole": 538.2, "r²SCAN, half a hole": 538.28, "LAK, whole hole": 538.18}}, "absorption_with_the_defect": {"cross-section_in_Mb_at_every_0.5_eV_from_528_eV": {"r²SCAN, whole hole": "0.00 0.00 0.00 0.01 0.07 0.36 0.75 0.90 0.85 0.59 0.43 0.45 0.60 0.68 0.64 0.53 0.48 0.49 0.47 0.44 0.48 0.56 0.63 0.60 0.53 0.54 0.56 0.57 0.53 0.49 0.44 0.37 0.33 0.31 0.28 0.29 0.31 0.37 0.41 0.43 0.43", "r²SCAN, half a hole": "0.00 0.00 0.00 0.04 0.17 0.48 0.77 0.92 1.04 0.84 0.58 0.57 0.70 0.81 0.74 0.61 0.58 0.58 0.54 0.52 0.58 0.69 0.71 0.66 0.65 0.67 0.69 0.68 0.64 0.59 0.51 0.45 0.39 0.34 0.32 0.34 0.38 0.43 0.45 0.46 0.44", "LAK, whole hole": "0.00 0.00 0.00 0.02 0.13 0.46 0.76 0.84 0.74 0.51 0.42 0.48 0.61 0.68 0.64 0.55 0.50 0.47 0.42 0.40 0.44 0.53 0.59 0.55 0.51 0.54 0.56 0.53 0.49 0.47 0.42 0.37 0.33 0.30 0.29 0.30 0.34 0.40 0.42 0.41 0.40"}, "peaks_in_eV_(and_Mb)": {"r²SCAN, whole hole": "531.6 (0.91), 534.5 (0.68), 539.1 (0.63), 541.3 (0.57)", "r²SCAN, half a hole": "532.0 (1.04), 534.6 (0.81), 538.8 (0.72), 541.0 (0.69)", "LAK, whole hole": "531.5 (0.84), 534.5 (0.68), 539.0 (0.59), 540.9 (0.56)"}, "edge_eV": {"r²SCAN, whole hole": 530.36, "r²SCAN, half a hole": 530.16, "LAK, whole hole": 530.21}, "mean_energy_eV": {"r²SCAN, whole hole": 538.17, "r²SCAN, half a hole": 538.07, "LAK, whole hole": 538.15}}, "change_from_the_perfect_film_eV": {"edge": {"r²SCAN, whole hole": -0.2, "r²SCAN, half a hole": -0.38, "LAK, whole hole": -0.23}, "mean energy": {"r²SCAN, whole hole": -0.03, "r²SCAN, half a hole": -0.2, "LAK, whole hole": -0.03}}, "run_times": ["r²SCAN ground state, with core levels and field gradients, in VASP, 2 runs (167 to 168 atoms): 714 to 758 s each on 16 vCPUs (Intel Xeon).", "r²SCAN single point with a core hole, and its absorption at that density, in VASP, 2 runs (167 to 168 atoms): 2,671 to 3,136 s each on 16 vCPUs (AMD EPYC).", "r²SCAN single point with half a core hole, and its absorption at that density, in VASP, 2 runs (167 to 168 atoms): 2,092 to 2,924 s each on 16 vCPUs (AMD EPYC).", "LAK single point with a core hole, and its absorption at that density, in VASP, 2 runs (167 to 168 atoms): 2,035 to 3,081 s each on 16 vCPUs (AMD EPYC, Intel Xeon).", "LAK ground state, with core levels and field gradients, in VASP, 2 runs (167 to 168 atoms): 895 to 1,189 s each on 16 vCPUs (AMD EPYC, Intel Xeon)."]}